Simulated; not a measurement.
{"formula": "MoO2Br2", "space_group": "Pmm2", "property": "relaxed structure and formation energy", "method": {"name": "r²SCAN+rVV10", "program": "dft", "known_error": "On layered crystals in our tests, it missed measured formation enthalpies by 0.08 eV per atom and volumes by 1.9% on average. Its competing phases and elements may have used any of our builds. Put on one zero, their energies agreed within 0.13 meV per atom in nine of ten, but about one magnetic run in fifty ended in another state."}, "notes": ["A learned potential took the relaxation's first steps, and DFT finished it. No distortion of lower symmetry was looked for, except any that an order of spins or orbitals brings, so the crystal may be unstable against one.", "The hull is built from a list of measured and predicted phases of these elements, in the same method. Most of those were relaxed by a learned potential and then loosely by DFT, which in a few left the potential's cell as it was.", "In our tests the cohesive energies of 22 transition metals missed by 0.4 eV per atom on average, and a compound carries its elements' errors in proportion.", "A label such as O1 counts that element's sites, in the structure's order.", "The formation energy is relative to bcc Mo, O₂ molecules and solid Br₂."], "caution": "Some of these results are doubtful; see the notes after them.", "structure": {"cell": {"a": 3.708, "b": 8.442, "c": 3.98}, "sites": [["Mo", "1a", 0, 0, 0], ["O", "1a", 0, 0, 0.4276], ["O", "1c", 0.5, 0, 0.9271], ["Br", "2g", 0, 0.2884, 0.9016]], "relaxed_in": "r²SCAN+rVV10", "before_relaxation": {"source": "a calculated one from the Alexandria database", "space_group": "Pmm2", "cell": {"a": 3.793, "b": 8.857, "c": 4.049}, "sites": [["Mo", "1a", 0, 0, 0], ["O", "1a", 0, 0, 0.4306], ["O", "1c", 0.5, 0, 0.9382], ["Br", "2g", 0, 0.2781, 0.9063]]}}, "values": {"formation_energy_eV_per_atom": -1.387, "energy_above_hull_meV_per_atom": 33, "cohesive_energy_eV_per_atom": 4.32, "band_gap_eV": 1.03, "gap_is_direct": false, "least_direct_gap_eV": 1.13, "density_g_per_cm3": 3.84, "volume_Å3_per_atom": 24.92, "magnetic_order": "none", "dimensions_of_bonding": 2, "is_polar": true, "nearest_neighbours_Å": {"Mo–O": 1.7, "Mo–Br": 2.47}, "neighbours": {"Mo": "4 O (1 at 1.70, 2 at 1.88 and 1 at 2.28 Å) and 2 Br at 2.47 Å [MoO₄Br₂ octahedron, uneven bonds, angles 81 to 99°]", "O1": "2 Mo at 1.70 and 2.28 Å (180° apart)", "O2": "2 Mo at 1.88 Å (162° apart)", "Br": "1 Mo at 2.47 Å"}, "shortest_distances_of_other_pairs_Å": {"Mo–Mo": 3.71}, "lowest_mixture_of_other_formulas": [{"formula": "MoOBr4", "space_group": "I4", "share_of_atoms": 0.6, "formation_energy_eV_per_atom": -0.917, "structure_is_from": "OQMD"}, {"formula": "MoO3", "space_group": "P2_1/c", "share_of_atoms": 0.4, "formation_energy_eV_per_atom": -2.093, "structure_is_from": "the Materials Project"}], "energy_above_that_mixture_meV_per_atom": 0}, "measured": ["Measured on MoO2Br2 (phase not stated): formation enthalpy -150.4 kcal/mol (298 K).", "Measured on MoO2Br2 (phase not stated): formation enthalpy -148.6 kcal/mol (298 K)."], "notes_on_the_results": {"notes": ["Through its 4 O and 2 Br, Mo shares corners with 4 Mo (Mo–O–Mo 162 to 180°).", "The strongest bonds, judged by their lengths, form layers, and the shortest contact between those is Br–Br at 3.57 Å.", "The crystal lies 33 meV per atom above another structure of this formula, one from the Materials Project in space group Cc. That structure has a formation energy of −1.421 eV per atom and 22.4 Å³ per atom, and is listed with 10 atoms in its primitive cell. On its own mesh of k-points, that structure's gap is 1.5 eV in r²SCAN+rVV10. The Materials Project or the COD lists a sample in that space group.", "The MoO₃ in the mixture lies 22 meV per atom below a measured form, which is in space group Pnma (COD 9014987).", "No moments survive from a start with parallel spins.", "The band gap is indirect, from the zone-boundary point k = (0, 0.5, 0.5) to a point near k = (0.1, 0.5, 0). The least direct gap lies at the zone-boundary point k = (0, 0.5, 0.5). Here k is in the reciprocal axes of the conventional cell.", "At its size, the gap in r²SCAN+rVV10 is typically 20 to 40% too narrow, by our tests, and can be under half the real one."]}, "run_times": {"relaxation_and_ground_state": ["The learned potential PET-MAD, first guess at the structure, which DFT may not use (5 atoms): 11 s on 4 vCPUs (AMD EPYC).", "r²SCAN+rVV10 single point (5 atoms, 64 k-points, spin-polarised): 10 s on 4 vCPUs (Intel Xeon).", "r²SCAN+rVV10 relaxation (5 atoms, 64 k-points, 8 steps): 16 s on 4 vCPUs (Intel Xeon).", "r²SCAN+rVV10 relaxation (5 atoms, 294 k-points, 4 steps): 7 s on 16 vCPUs (Intel Xeon).", "r²SCAN+rVV10 single point with band energies, 3 runs (5 atoms, 72 k-points): from 11 s (bands at 37 k-points) to 21 s (bands at 122 k-points) on 4 vCPUs (Intel Xeon), summing to 44 s.", "Together these used 7.3 vCPU-minutes."]}}